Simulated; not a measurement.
{"material": "amorphous W₇₂B₂₈", "family": "amorphous metals", "design": {"base": "W", "second": "B", "second_percent": 28, "third": null, "third_percent": 0, "fourth": null, "fourth_percent": 0}, "nominal_atomic_percent": {"B": 28.0, "W": 72.0}, "method": "One cell of this glass, which learned potentials quenched from the melt and DFT then relaxed. One cell's values scatter about the glass's. So fast a quench leaves more disorder than a real glass has, and the composition may really crystallise or unmix. VASP then calculated the cells in r²SCAN at one k-point, without spin. A cell counts as relaxed if no force is over 0.15 eV/Å. For the moduli, our DFT code relaxed the atoms of this cell further, to a tolerance of 0.01 eV/Å, in r²SCAN at one k-point, at VASP's volume and with spin treated as in VASP. No atom moved by more than 0.06 Å. Our DFT code then relaxed the atoms again under each of six strains, at ±1%. A cell gives no moduli if an atom then moves by over 0.15 Å. One k-point is coarse for a metal, so a finer mesh could move the moduli either way. The moduli are Voigt's averages, an upper bound. Neighbours are counted within the mean of their solid-angle shells (but within 0.4 Å of the sum of their covalent radii for a pair of B or P with B, Si, P or Ge), and their means are over the atoms. The mean bond length averages each kind of bond's median. The formation energy is from the elements' crystals and molecules, whose runs had their own cutoff and k-meshes, with no correction.", "check_against_measurements": {"summary": "Against measurements on amorphous metals, this method's mean error, and its root-mean-square error in a change, were: density 3% high and 9% (31 cases); Young's modulus 9% low and 17% (58 cases, and 2 with no value). Over amorphous materials of all sorts, they were 1% high and 2% for 50 bond lengths, and 1% high and 13% for 53 coordination numbers. No formation energy or thermal conductivity was compared. Magnetisations were compared almost only for alloys rich in Fe, Co and Ni. The spins start parallel, so a dilute alloy can keep a moment here and really be no ferromagnet, as Co₄₅Y₅₅ did, with 0.12 T. Moduli for which DFT relaxed the atoms under strain, as here, weren't compared with measurements. In those that were, a learned potential proposed how the atoms shift, which relaxes them less fully, and so gives stiffer values. So this record's method is probably further below measured moduli, on average, than that comparison shows.", "properties": {"density": {"bar": "missed, with an error in a change of 9%, against a bar of 5.5% and 80% for predicting no change", "least_change_taken_as_resolved": "10%"}, "Young's modulus": {"bar": "unchecked", "least_change_taken_as_resolved": "22%"}}}, "atoms_in_the_cell": {"B": 28, "W": 72}, "density_g_per_cm3": 16.688, "youngs_modulus_gpa": 208.476, "mean_coordination": 11.68, "mean_bond_length_angstrom": 2.681, "formation_energy_ev_per_atom": 0.141, "bulk_modulus_gpa": 292.205, "shear_modulus_gpa": 75.475, "failures": [], "structure_from_the_learned_potential": {"cubic_cell_side_angstrom": 11.063, "positions_angstrom": {"B": [[3.306, 3.013, 5.89], [0.214, 3.985, 6.395], [5.306, 1.791, 9.382], [1.448, 6.789, 7.369], [1.556, 10.326, 9.76], [10.255, 8.041, 1.234], [6.741, 10.927, 2.298], [5.82, 2.777, 10.897], [7.109, 8.815, 9.206], [9.014, 0.925, 8.213], [7.391, 8.815, 4.615], [0.155, 1.962, 1.501], [0.288, 9.342, 1.913], [0.523, 2.592, 3.316], [5.17, 8.167, 0.905], [2.065, 9.957, 1.488], [10.912, 9.663, 4.932], [9.675, 1.099, 1.267], [8.592, 7.506, 1.397], [2.766, 5.482, 1.954], [2.929, 7.574, 10.07], [9.791, 6.529, 4.599], [0.338, 2.807, 9.107], [2.99, 1.329, 6.672], [4.2, 4.25, 7.198], [3.663, 9.99, 4.741], [7.384, 6.328, 2.052], [10.942, 9.625, 9.39]], "W": [[6.825, 8.548, 2.482], [4.323, 10.18, 2.296], [1.172, 2.15, 5.452], [0.428, 4.977, 8.703], [9.119, 8.422, 10.378], [5.24, 1.804, 2.481], [7.085, 4.276, 3.086], [4.036, 3.522, 9.562], [8.94, 10.036, 1.504], [4.383, 1.052, 0.177], [6.564, 8.958, 6.707], [5.231, 6.283, 6.454], [1.882, 5.696, 10.865], [5.132, 2.175, 7.119], [2.258, 1.279, 2.198], [2.115, 3.014, 7.867], [8.502, 10.846, 4.076], [7.442, 2.502, 9.084], [7.466, 0.923, 6.623], [0.362, 0.029, 0.356], [5.045, 4.12, 4.921], [2.892, 6.416, 3.997], [3.176, 0.683, 8.89], [9.688, 8.393, 3.392], [9.411, 5.625, 2.58], [7.676, 6.974, 7.911], [9.953, 2.823, 10.709], [9.239, 8.43, 5.977], [0.244, 0.653, 8.61], [4.403, 10.512, 6.864], [3.234, 5.98, 8.429], [7.387, 6.545, 4.672], [8.712, 4.991, 9.196], [0.762, 6.844, 2.327], [0.971, 8.377, 10.946], [8.914, 9.78, 8.099], [0.252, 4.794, 4.258], [9.786, 2.86, 7.626], [7.425, 1.582, 0.969], [3.104, 7.77, 1.578], [10.219, 5.98, 0.073], [3.609, 9.629, 10.635], [4.964, 8.092, 8.868], [6.929, 7.031, 10.855], [9.388, 2.959, 2.437], [1.974, 8.845, 8.28], [2.805, 3.672, 3.558], [5.19, 6.054, 2.413], [4.492, 6.079, 10.918], [9.627, 5.505, 6.509], [9.523, 2.73, 5.018], [10.941, 0.295, 3.265], [1.716, 10.56, 6.006], [3.281, 8.116, 6.207], [1.765, 2.402, 10.728], [7.35, 4.135, 6.564], [6.431, 9.863, 0.122], [1.862, 9.222, 3.668], [3.838, 3.689, 1.113], [4.935, 8.163, 4.281], [8.903, 0.264, 10.278], [6.224, 10.955, 8.862], [2.241, 5.065, 6.1], [0.864, 4.082, 1.615], [0.641, 7.493, 5.411], [5.967, 5.122, 8.779], [10.122, 0.308, 6.211], [5.916, 10.634, 4.486], [10.596, 7.467, 8.361], [7.307, 4.418, 0.441], [6.874, 2.066, 4.423], [3.798, 1.192, 4.604]]}}, "structure_relaxed_by_dft": {"cubic_cell_side_angstrom": 11.045, "positions_angstrom": {"B": [[3.328, 3.05, 5.897], [0.201, 3.889, 6.4], [5.242, 1.681, 9.404], [1.428, 6.753, 7.361], [1.552, 10.285, 9.736], [10.237, 8.016, 1.26], [6.719, 10.873, 2.24], [5.725, 2.572, 11.034], [7.084, 8.787, 9.178], [8.926, 0.882, 8.164], [7.414, 8.832, 4.574], [0.196, 1.954, 1.517], [0.335, 9.328, 1.924], [0.61, 2.584, 3.278], [5.146, 8.151, 0.968], [2.091, 9.982, 1.514], [10.903, 9.665, 4.873], [9.705, 1.117, 1.265], [8.573, 7.428, 1.34], [2.806, 5.476, 1.928], [2.888, 7.562, 10.038], [9.827, 6.492, 4.501], [0.31, 2.756, 9.143], [3.018, 1.371, 6.653], [4.124, 4.258, 7.17], [3.696, 9.988, 4.744], [7.351, 6.3, 1.973], [10.929, 9.573, 9.344]], "W": [[6.83, 8.514, 2.454], [4.346, 10.182, 2.316], [1.213, 2.149, 5.392], [0.408, 4.975, 8.622], [9.104, 8.415, 10.351], [5.292, 1.875, 2.468], [7.138, 4.275, 3.029], [4.13, 3.5, 9.585], [8.963, 10.026, 1.455], [4.322, 0.926, 0.182], [6.524, 8.903, 6.675], [5.234, 6.292, 6.465], [1.868, 5.689, 10.819], [5.148, 2.233, 7.159], [2.309, 1.328, 2.228], [2.125, 2.994, 7.899], [8.508, 10.935, 3.98], [7.32, 2.489, 9.18], [7.407, 0.853, 6.558], [0.398, 0.025, 0.34], [5.043, 4.183, 4.893], [2.904, 6.42, 4.004], [3.149, 0.624, 8.832], [9.591, 8.398, 3.377], [9.395, 5.576, 2.506], [7.689, 6.984, 7.875], [9.927, 2.996, 10.789], [9.254, 8.503, 5.94], [0.255, 0.584, 8.503], [4.427, 10.553, 6.861], [3.223, 5.971, 8.407], [7.404, 6.521, 4.638], [8.684, 5.0, 9.19], [0.731, 6.839, 2.373], [0.952, 8.348, 10.931], [8.863, 9.76, 8.085], [0.257, 4.75, 4.24], [9.686, 2.851, 7.753], [7.497, 1.567, 1.092], [3.079, 7.765, 1.663], [10.241, 5.997, 0.037], [3.592, 9.556, 10.632], [4.933, 8.096, 8.815], [6.878, 7.05, 10.772], [9.424, 2.898, 2.565], [1.96, 8.795, 8.262], [2.809, 3.699, 3.55], [5.189, 6.033, 2.444], [4.46, 6.096, 10.907], [9.646, 5.497, 6.45], [9.504, 2.762, 5.129], [10.977, 0.259, 3.244], [1.722, 10.57, 6.055], [3.303, 8.117, 6.182], [1.77, 2.355, 10.713], [7.342, 4.125, 6.578], [6.425, 9.83, 0.108], [1.916, 9.23, 3.701], [3.832, 3.652, 1.097], [4.974, 8.16, 4.233], [8.902, 0.341, 10.245], [6.24, 10.916, 8.834], [2.145, 5.054, 6.099], [0.855, 4.094, 1.584], [0.641, 7.489, 5.407], [5.967, 5.148, 8.745], [10.104, 0.312, 6.173], [5.967, 10.639, 4.467], [10.519, 7.434, 8.281], [6.845, 4.375, 0.398], [6.84, 2.211, 4.51], [3.836, 1.205, 4.595]]}}, "run_times": ["tight r²SCAN relaxation in our DFT code, 6 runs (100 atoms): 17 to 32 s each on 16 vCPUs (AMD EPYC, Intel Xeon).", "r²SCAN relaxations in our DFT code at a strain of each sign, 27 runs (100 atoms): 36 to 183 s each on 16 vCPUs (AMD EPYC, Intel Xeon)."]}